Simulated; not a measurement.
{"formula": "CuAu6Sn", "space_group": "C2/m", "property": "orbital make-up of the electronic states", "method": {"name": "r²SCAN, with Löwdin's projections of the states", "program": "our DFT code", "known_error": "In our tests on 61 crystals, our DFT code and VASP agreed within 0.05 eV on a centre and 1 point on a share nine times in ten, but another choice of orbitals often changes a share by 10 to 60% of itself, and typically moves a centre by 0.1 eV, or by 0.3 for an early metal's d and 0.7 for a metal's p."}, "notes": ["Our DFT code projects the states on free atoms' orbitals, made orthogonal by Löwdin's method, and our own script averages over energy, so counts and shares are approximate.", "A shell's centre is the mean energy of the middle 80% of its filled states, over all its element's atoms, and its marks are the means around their 10% and 90% points. Its count includes its share of the bonds, so a formally empty shell has one too.", "Energies are from the Fermi level, and states are counted down to −12 eV, or −17 for Sn 5s and Sn 5p. A shell may have gaps between its marks, so its centre is a mean and needn't be a level. Weight in a distant band can pull a mark far out, and the centre too.", "Densities of states are of both spins, and are converged to about 5%, except beside narrow peaks and in dips. Those at the Fermi level are averaged over about 0.1 eV, so beside a steep edge they take in its tail.", "These states are calculated without spin–orbit coupling, which would split Au 5d and Sn 5p."], "caution": "Some of these results are doubtful; see the notes after them.", "structure": {"cell": {"a": 5.653, "b": 9.591, "c": 5.212, "beta": 94.41}, "sites": [["Cu", "2a", 0, 0, 0], ["Au", "4i", 0.2465, 0, 0.4464], ["Au", "8j", 0.1163, 0.2286, 0.7542], ["Sn", "2b", 0, 0.5, 0]], "relaxed_in": "r²SCAN", "starting_structure": "a calculated one from the Alexandria database"}, "values": {"filled_shells": {"Cu 3d": {"electrons_per_atom": 9.8, "centre_eV": -2.75, "lower_mark_eV": -4.7, "upper_mark_eV": -1.9}, "Au 5d": {"electrons_per_atom": 9.7, "centre_eV": -4.51, "lower_mark_eV": -6.3, "upper_mark_eV": -2.6}, "Sn 5s": {"electrons_per_atom": 1.7, "centre_eV": -7.34, "lower_mark_eV": -10.0, "upper_mark_eV": -1.3}, "Sn 5p": {"electrons_per_atom": 2.9, "centre_eV": -4.15, "lower_mark_eV": -7.4, "upper_mark_eV": -0.6}}, "states_at_the_fermi_level_per_eV_per_atom": 0.26, "mean_states_per_eV_per_atom_in_ranges_from_the_fermi_level": {"−1.5 to 0 eV": 0.33, "−0.3 to 0 eV": 0.25, "0 to 0.3 eV": 0.27, "0 to 1.5 eV": 0.27}, "shares_at_the_fermi_level_percent": {"Au 5d": 23, "Sn 5p": 22, "Sn 5s": 4, "Cu 3d": 4, "the rest": 47}, "states_at_the_fermi_level_per_eV_per_atom_of_its_element": {"Cu 3d": 0.079, "Au 5d": 0.078, "Sn 5s": 0.087, "Sn 5p": 0.45}}, "ground_state": {"method": "r²SCAN", "program": "our DFT code", "energy_above_hull_meV_per_atom": 65, "magnetic_order": "none"}, "notes_on_the_results": {"notes": ["Within 1.5 eV of the Fermi level the density of states, per eV and atom and averaged over about 0.1 eV, is highest (0.41) at the lower end of that range. Within 1.5 eV of the Fermi level it is lowest (0.25) at −0.15 eV.", "The rest of the states lies in shells that aren't named, such as most elements' outer s, or in no orbital, as between the atoms. At the Fermi level it is so large that the named shells are a poor description. Most metals' empty p shells aren't projected on, so their neighbours' counts and shares take in part of that weight."]}, "run_times": {"this_property": ["Our DFT code, r²SCAN single point with density of states (8 atoms, 7×7×7 k-mesh, 2,548-point k-mesh for the density of states): 34 s on 16 vCPUs (AMD EPYC)."]}}